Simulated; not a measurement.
{"formula": "RaPH", "space_group": "R3m", "property": "relaxed structure and formation energy", "method": {"name": "r²SCAN+rVV10", "program": "dft", "known_error": "On compounds with a large volume per atom in our tests, it missed measured formation enthalpies by 0.06 eV per atom and volumes by 1.7% on average."}, "notes": ["A learned potential took the relaxation's first steps, and DFT finished it. No distortion of lower symmetry was looked for, except any that an order of spins or orbitals brings, so the crystal may be unstable against one.", "The values with spin–orbit coupling rest on a further run, with no atom moved. All the others leave it out.", "The hull is built from a list of measured and predicted phases of these elements, in the same method. Most of those were relaxed by a learned potential and then loosely by DFT, which in a few left the potential's cell as it was.", "The formation energy leaves out zero-point energy, which matters with so much hydrogen.", "The formation energy is relative to bcc Ra, black P (measured enthalpies usually start from red P or else from white P, which lies higher) and H₂ molecules.", "Our list of phases has no other structure of this formula, so none was compared.", "Nearly all the compounds of Ra from which the hull is built are copies of like elements' compounds, so a missing competing phase is likelier than usual.", "Radium has no stable isotope, so this crystal is radioactive.", "The gap in r²SCAN+rVV10 is typically 20 to 30% too narrow, by our tests."], "values": {"formation_energy_eV_per_atom": -0.826, "energy_above_hull_meV_per_atom": 0, "cohesive_energy_eV_per_atom": 3.34, "band_gap_eV": 1.23, "gap_is_direct": false, "least_direct_gap_eV": 1.46, "density_g_per_cm3": 5.35, "volume_Å3_per_atom": 26.7, "magnetic_order": "none", "formation_energy_with_spin_orbit_eV_per_atom": -0.825, "band_gap_with_spin_orbit_eV": 1.16, "least_direct_gap_with_spin_orbit_eV": 1.28, "dimensions_of_bonding": 3, "is_polar": true, "nearest_neighbours_Å": {"P–H": 1.44, "Ra–H": 2.94}, "neighbours": {"Ra": "3 H at 2.94 Å and 6 P (3 at 3.41 and 3 at 3.46 Å)", "P": "1 H at 1.44 Å and 6 Ra (3 at 3.41 and 3 at 3.46 Å)", "H": "1 P at 1.44 Å and 3 Ra at 2.94 Å"}, "lowest_mixture_of_other_formulas": [{"formula": "Ra3P4", "space_group": "Fdd2", "share_of_atoms": 0.583, "formation_energy_eV_per_atom": -1.04, "structure_is_by_analogy": true}, {"formula": "RaH2", "space_group": "Pnma", "share_of_atoms": 0.25, "formation_energy_eV_per_atom": -0.56, "structure_is_by_analogy": true}, {"formula": "H2", "space_group": "I4/mmm", "share_of_atoms": 0.167, "formation_energy_eV_per_atom": -0.004, "structure_is_from": "the Materials Project"}], "energy_above_that_mixture_meV_per_atom": -78}, "structure": {"cell": {"a": 5.066, "c": 10.81}, "sites": [["Ra", "3a", 0, 0, 0], ["P", "3a", 0, 0, 0.4957], ["H", "3a", 0, 0, 0.3622]], "relaxed_in": "r²SCAN+rVV10", "before_relaxation": {"source": "a guess, made by putting other elements into another crystal's structure, with its cell estimated from like compounds, by learned potentials and a fit to DFT's volumes", "space_group": "R3m", "cell": {"a": 5.078, "c": 10.991}, "sites": [["Ra", "3a", 0, 0, 0], ["P", "3a", 0, 0, 0.4952], ["H", "3a", 0, 0, 0.3624]]}}, "notes_on_the_results": {"notes": ["Through its 3 H, Ra shares corners with 6 Ra (Ra–H–Ra 119°). That count leaves out P.", "The relaxed crystal is itself among the listed phases, one built by analogy with a form of BaPH.", "No moments survive from a start with parallel spins.", "The band gap is indirect, from Γ to the zone-boundary point k = (0, 0.5, 1). The least direct gap lies at the zone-boundary point k = (0, 0.5, 1). Here k is in the reciprocal axes of the conventional cell."]}, "run_times": {"relaxation_and_ground_state": ["The learned potential PET-MAD, first guess at the structure, which DFT may not use (3 atoms): 15 s on 4 vCPUs (AMD EPYC).", "r²SCAN+rVV10 single point, 3 runs (3 atoms): from 8 s (80 k-points) to 16 s (5×5×5 k-mesh, spin-polarised) on 4 vCPUs (Intel Xeon), summing to 36 s.", "r²SCAN+rVV10 relaxation (3 atoms, 5×5×5 k-mesh, 5 steps): 29 s on 4 vCPUs (Intel Xeon).", "r²SCAN+rVV10 single point with band energies, 3 runs (3 atoms, 5×5×5 k-mesh): from 8 s (bands at 91 k-points) to 11 s (bands at 21 k-points) on 4 vCPUs (Intel Xeon), summing to 29 s.", "r²SCAN+rVV10+SOC single point with band energies (3 atoms, 80 k-points, bands at 9 k-points): 13 s on 4 vCPUs (Intel Xeon).", "Together these used 8.1 vCPU-minutes."]}}